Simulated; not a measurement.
{"material": "amorphous SiO₂/largely crystalline HfO₂ with an oxide layer of 50% La and 50% Ta", "family": "dipole layers between amorphous silica and largely crystalline hafnia", "design": {"dopant": "La", "codopant": "Ta", "share": 50}, "added_cations_1e14_per_cm2": {"La": 3.63, "Ta": 3.63}, "method": "Learned potentials made this structure. NEP89 quenched the two films, and PET-MAD relaxed them, and then, with every mass set to 25 u, melted the middle of the stack at 5000 K, held it at 3200 K for 4.5 ps, cooled it to 1400 K in 9 ps and then to 100 K, and relaxed it. r²SCAN at 500 eV (PAW, Γ point, dipole correction) then relaxed it for up to 12 steps, towards 0.12 eV/Å. Atoms tagged 0 stayed where the potentials put them, and those tagged 2 moved as one body. The undoped stacks' and crystalline oxides' values were calculated beforehand in the DFT code, with the same PAW files. A threshold shift is the vacuum step of a blank, which is the same stack with a layer of HfO₂, less this stack's.", "check_against_measurements": "This method missed its check: for six elements, differences between mean shifts were 0.32 V off, where 0.25 was allowed and predicting no change gives 0.44. That supports a large change's direction, and not its size. The other quantities are unchecked.", "limits": "There is no silicon channel, gate metal or fixed charge, and the layer was put at the interface by hand. The potentials have no explicit long-range electrostatics. PET-MAD's energies favour large dipoles more than r²SCAN's do, so it probably exaggerates differences between layers. The slab's free faces can set its gap. The melt's height is fixed by an assumed volume for each oxide, which the added thickness mostly repeats.", "note": "This is one small glass. Its step scatters from glass to glass by 0.6 to 1.2 V, depending on the layer, so only the mean of many is a prediction. A state's shares are as the DFT code divides it among the atoms, and another division would give other shares.", "zero_of_the_shifts": "The blank only adds HfO₂ to HfO₂, which should shift nothing, yet its vacuum step lies 0.26 ± 0.05 V from that of the stack with no layer, for an unknown cause. So the zero of these shifts is unsure by about that much, and those from the blank were mostly more negative than the measured ones.", "threshold_shift_of_all_cells_V": {"mean": -0.384, "standard_error": 0.066, "cells": 128, "mean_from_the_stack_with_no_layer": -0.119}, "r2SCAN": {"vacuum_step_hafnia_less_silica_eV": -0.232, "slab_gap_eV": 3.243, "highest_filled_state_shares": {"O": 0.96, "Si": 0.0, "Hf": 0.04, "Ta": 0.0, "La": 0.0}, "lowest_empty_state_shares": {"O": 0.41, "Si": 0.03, "Hf": 0.01, "Ta": 0.19, "La": 0.36}, "threshold_shift_V": -1.318, "largest_force_left_eV_per_angstrom": 0.103, "dopants": {"La": {"effective_coordination_number": 4.69, "oxygen_bond_angstrom": 2.41, "share_of_its_oxygens_on_Si": 0.4, "share_of_its_oxygens_on_Hf": 0.6}, "Ta": {"effective_coordination_number": 4.82, "oxygen_bond_angstrom": 1.921, "share_of_its_oxygens_on_Si": 0.43, "share_of_its_oxygens_on_Hf": 0.52}}, "Si_O_Si_bridges": 43, "oxygens_on_one_Si": 12, "O_O_bonds": 0}, "structure_from_the_learned_potentials": {"cell_angstrom": [10.5, 10.5, 30.0], "elements": "O O Si O O O O O O O Si O O O Si Si O O Si Si O O Si Si O O Si O Si Si O Si Si Si Si Si O Si Si O Si O Si O O O O O Si O O O O O O Si O O O O O O O Si O O Si O O O O O Hf O O Hf O O O O O Hf Hf Hf O Hf O O O O Hf O O O Hf O O Hf Hf O O O O O O O Hf O O O Hf Hf Hf O O O O O O O O Hf O O O Hf Hf Hf O Hf O Hf O O Hf O O O O Hf Hf Hf O O Ta O La O O O O O O O O O O La O O La Ta La O O O Ta Ta", "tags": "010111010010110100001001011111000111000000000101000011110111110111111000211212212211112222212211112211211212211121122121221121121222211211221221111111111111111111111111", "positions_angstrom": [[8.918, 8.432, 8.472], [6.578, 3.806, 13.165], [9.775, 1.052, 7.238], [8.085, 10.141, 10.205], [0.067, 6.721, 12.976], [0.333, 9.797, 10.082], [4.837, 8.443, 8.07], [2.527, 5.858, 11.969], [6.283, 1.078, 8.686], [0.777, 1.049, 6.651], [5.638, 10.469, 12.673], [5.702, 6.305, 5.642], [9.514, 8.039, 11.084], [4.525, 6.513, 10.023], [7.134, 6.383, 6.514], [2.71, 9.668, 11.461], [3.78, 4.45, 5.387], [2.109, 9.531, 5.526], [1.842, 8.138, 6.367], [5.511, 2.351, 8.04], [1.793, 2.109, 16.808], [2.535, 3.349, 7.34], [4.111, 5.93, 6.037], [8.132, 3.813, 10.51], [6.579, 3.515, 7.817], [3.838, 7.761, 16.521], [0.593, 0.952, 10.127], [4.576, 4.466, 11.687], [0.053, 8.266, 12.339], [9.336, 9.136, 9.889], [4.159, 5.885, 7.661], [8.142, 3.76, 7.539], [2.794, 3.078, 8.909], [3.178, 7.71, 15.063], [3.544, 5.426, 10.791], [6.096, 4.926, 12.129], [8.94, 2.442, 6.939], [2.239, 0.499, 6.224], [9.228, 8.556, 6.881], [8.087, 7.658, 6.112], [5.133, 6.892, 8.504], [8.111, 5.044, 6.514], [3.501, 2.99, 6.076], [4.367, 2.756, 9.109], [4.866, 2.257, 6.566], [9.28, 4.101, 11.6], [2.849, 6.98, 5.718], [6.199, 6.355, 12.794], [3.508, 9.333, 8.399], [3.264, 0.193, 7.505], [6.653, 6.576, 8.056], [2.259, 8.384, 7.936], [3.922, 10.119, 12.484], [4.326, 7.717, 13.95], [9.121, 2.511, 13.627], [10.09, 2.918, 12.37], [0.204, 7.961, 6.424], [2.678, 4.427, 9.842], [7.581, 2.285, 10.658], [5.319, 1.447, 13.438], [5.829, 0.478, 11.133], [9.947, 9.195, 13.473], [8.663, 4.085, 9.05], [7.03, 0.843, 10.128], [3.404, 9.446, 10.001], [6.945, 4.87, 10.773], [5.902, 7.643, 13.707], [1.723, 2.024, 9.45], [6.2, 8.946, 12.817], [9.102, 10.183, 6.629], [2.8, 1.732, 5.293], [9.939, 0.973, 8.858], [10.333, 7.982, 24.28], [1.861, 10.31, 21.038], [8.969, 6.596, 16.417], [6.832, 2.734, 24.282], [2.812, 7.611, 19.808], [1.586, 4.028, 24.654], [3.333, 1.259, 22.893], [7.925, 7.756, 20.402], [10.331, 9.234, 22.696], [3.333, 2.733, 24.28], [2.838, 1.285, 18.362], [0.008, 10.384, 20.265], [2.443, 1.544, 14.166], [6.966, 6.311, 16.704], [8.583, 1.589, 24.707], [3.333, 6.51, 22.895], [6.834, 6.509, 22.894], [8.581, 9.278, 24.654], [8.583, 5.397, 23.182], [8.456, 5.264, 20.93], [10.334, 6.512, 22.891], [1.582, 1.587, 24.705], [6.679, 1.336, 17.568], [7.331, 5.262, 18.481], [5.039, 0.036, 21.121], [9.986, 6.72, 20.552], [3.333, 7.983, 24.282], [5.082, 1.587, 24.706], [9.865, 2.131, 19.466], [0.142, 0.338, 15.777], [10.332, 1.26, 22.894], [9.472, 3.586, 17.338], [6.096, 7.518, 18.055], [5.083, 6.837, 24.706], [6.875, 9.526, 20.592], [6.832, 9.233, 22.698], [10.332, 3.984, 22.7], [10.267, 1.719, 11.326], [8.722, 3.829, 19.36], [10.266, 1.654, 17.466], [6.834, 7.982, 24.281], [5.254, 8.083, 20.558], [1.293, 5.706, 20.991], [5.079, 4.028, 24.655], [8.579, 4.029, 24.656], [4.72, 2.122, 17.828], [6.833, 1.26, 22.895], [7.416, 0.382, 13.513], [8.585, 6.837, 24.707], [5.083, 0.147, 23.182], [8.578, 0.026, 21.007], [2.809, 2.765, 19.627], [3.332, 3.983, 22.696], [10.374, 5.303, 16.863], [6.492, 6.419, 19.942], [1.582, 0.148, 23.179], [5.288, 5.306, 21.063], [5.082, 5.398, 23.182], [5.082, 9.277, 24.655], [8.581, 0.148, 23.181], [6.832, 3.982, 22.698], [8.575, 0.662, 17.236], [2.5, 5.701, 19.375], [1.581, 9.278, 24.652], [10.441, 8.494, 19.834], [10.091, 5.571, 18.946], [3.333, 9.232, 22.697], [10.333, 2.733, 24.282], [4.96, 9.19, 17.445], [1.582, 5.398, 23.182], [1.582, 6.837, 24.707], [7.102, 2.644, 19.165], [1.274, 5.458, 13.474], [6.816, 7.657, 15.048], [4.934, 3.121, 20.38], [0.932, 0.337, 18.527], [3.707, 9.986, 18.991], [1.929, 0.59, 11.327], [0.393, 4.766, 14.992], [2.174, 8.976, 14.823], [4.235, 4.974, 18.782], [1.061, 3.608, 12.716], [1.829, 5.416, 17.53], [6.356, 10.228, 18.803], [2.458, 6.26, 14.769], [8.536, 9.576, 15.172], [5.67, 5.105, 15.935], [6.991, 2.361, 15.748], [3.856, 4.161, 16.666], [3.578, 9.098, 20.666], [3.353, 2.178, 12.26], [6.13, 10.213, 16.283], [1.665, 8.547, 11.996], [3.386, 0.024, 16.627], [1.983, 0.3, 15.415], [7.216, 2.205, 13.96]]}, "structure_after_r2SCAN": {"cell_angstrom": [10.5, 10.5, 30.0], "elements": "O O Si O O O O O O O Si O O O Si Si O O Si Si O O Si Si O O Si O Si Si O Si Si Si Si Si O Si Si O Si O Si O O O O O Si O O O O O O Si O O O O O O O Si O O Si O O O O O Hf O O Hf O O O O O Hf Hf Hf O Hf O O O O Hf O O O Hf O O Hf Hf O O O O O O O Hf O O O Hf Hf Hf O O O O O O O O Hf O O O Hf Hf Hf O Hf O Hf O O Hf O O O O Hf Hf Hf O O Ta O La O O O O O O O O O O La O O La Ta La O O O Ta Ta", "tags": "010111010010110100001001011111000111000000000101000011110111110111111000211212212211112222212211112211211212211121122121221121121222211211221221111111111111111111111111", "positions_angstrom": [[8.918, 8.432, 8.472], [6.587, 3.878, 13.217], [9.775, 1.052, 7.238], [8.092, 10.132, 10.2], [0.071, 6.743, 13.009], [0.341, 9.785, 10.048], [4.837, 8.443, 8.07], [2.477, 5.841, 11.939], [6.283, 1.078, 8.686], [0.777, 1.049, 6.651], [5.677, 10.509, 12.717], [5.702, 6.305, 5.642], [9.54, 8.011, 11.059], [4.52, 6.503, 10.019], [7.134, 6.383, 6.514], [2.735, 9.66, 11.463], [3.78, 4.45, 5.387], [2.109, 9.531, 5.526], [1.842, 8.138, 6.367], [5.511, 2.351, 8.04], [1.687, 1.821, 16.817], [2.535, 3.349, 7.34], [4.111, 5.93, 6.037], [8.13, 3.8, 10.51], [6.579, 3.515, 7.817], [3.74, 7.543, 16.536], [0.597, 0.939, 10.121], [4.555, 4.451, 11.69], [0.063, 8.262, 12.326], [9.343, 9.126, 9.889], [4.159, 5.885, 7.661], [8.142, 3.76, 7.539], [2.794, 3.078, 8.909], [3.106, 7.534, 15.072], [3.526, 5.421, 10.79], [6.07, 4.932, 12.125], [8.94, 2.442, 6.939], [2.239, 0.499, 6.224], [9.228, 8.556, 6.881], [8.087, 7.658, 6.112], [5.133, 6.892, 8.504], [8.111, 5.044, 6.514], [3.501, 2.99, 6.076], [4.367, 2.756, 9.109], [4.866, 2.257, 6.566], [9.289, 4.068, 11.599], [2.849, 6.98, 5.718], [6.126, 6.404, 12.702], [3.508, 9.333, 8.399], [3.264, 0.193, 7.505], [6.653, 6.576, 8.056], [2.259, 8.384, 7.936], [3.938, 10.122, 12.487], [4.256, 7.66, 13.965], [9.093, 2.486, 13.634], [10.068, 2.865, 12.375], [0.204, 7.961, 6.424], [2.677, 4.431, 9.819], [7.574, 2.277, 10.654], [5.278, 1.506, 13.446], [5.841, 0.44, 11.145], [9.911, 9.229, 13.403], [8.663, 4.085, 9.05], [7.027, 0.829, 10.134], [3.419, 9.436, 9.998], [6.939, 4.848, 10.783], [5.83, 7.595, 13.741], [1.717, 2.03, 9.451], [6.195, 8.978, 13.013], [9.102, 10.183, 6.629], [2.8, 1.732, 5.293], [9.939, 0.973, 8.858], [10.281, 7.578, 24.297], [1.794, 9.947, 21.054], [8.896, 6.33, 16.43], [6.78, 2.33, 24.3], [2.688, 7.307, 19.826], [1.533, 3.623, 24.672], [3.28, 0.855, 22.91], [7.802, 7.379, 20.368], [10.279, 8.83, 22.714], [3.28, 2.329, 24.298], [2.736, 0.99, 18.367], [-0.076, 10.036, 20.297], [2.349, 1.355, 14.158], [6.902, 6.078, 16.682], [8.531, 1.184, 24.724], [3.28, 6.106, 22.912], [6.782, 6.105, 22.912], [8.529, 8.873, 24.672], [8.531, 4.993, 23.199], [8.458, 4.89, 20.952], [10.281, 6.107, 22.908], [1.529, 1.182, 24.722], [6.585, 1.096, 17.585], [7.256, 4.999, 18.444], [4.974, -0.328, 21.136], [9.901, 6.386, 20.595], [3.281, 7.579, 24.299], [5.03, 1.183, 24.723], [9.722, 1.85, 19.455], [0.047, 0.084, 15.798], [10.28, 0.856, 22.911], [9.433, 3.323, 17.315], [6.0, 7.268, 18.012], [5.031, 6.433, 24.724], [6.797, 9.169, 20.592], [6.78, 8.828, 22.715], [10.28, 3.58, 22.717], [10.251, 1.667, 11.331], [8.633, 3.563, 19.341], [10.167, 1.381, 17.491], [6.782, 7.578, 24.299], [5.152, 7.753, 20.51], [1.219, 5.364, 21.015], [5.026, 3.624, 24.672], [8.527, 3.625, 24.674], [4.616, 1.845, 17.846], [6.781, 0.856, 22.912], [7.352, 0.454, 13.403], [8.533, 6.432, 24.724], [5.03, -0.258, 23.199], [8.5, -0.348, 21.02], [2.691, 2.486, 19.616], [3.28, 3.579, 22.714], [10.306, 5.051, 16.852], [6.316, 6.11, 19.882], [1.529, -0.257, 23.196], [5.258, 4.931, 21.08], [5.03, 4.993, 23.2], [5.03, 8.873, 24.672], [8.529, -0.256, 23.199], [6.78, 3.578, 22.716], [8.462, 0.43, 17.168], [2.348, 5.408, 19.365], [1.528, 8.874, 24.67], [10.332, 8.172, 19.849], [10.078, 5.307, 18.947], [3.28, 8.828, 22.715], [10.28, 2.329, 24.3], [4.88, 8.958, 17.446], [1.53, 4.993, 23.2], [1.529, 6.433, 24.724], [6.992, 2.394, 19.168], [1.224, 5.399, 13.452], [6.747, 7.478, 15.072], [4.817, 2.778, 20.435], [0.836, 0.063, 18.57], [3.622, 9.7, 18.993], [1.938, 0.572, 11.293], [0.286, 4.697, 14.922], [2.038, 8.742, 14.838], [4.132, 4.757, 18.827], [1.054, 3.533, 12.705], [1.773, 5.145, 17.473], [6.306, 9.964, 18.806], [2.483, 6.044, 14.732], [8.41, 9.47, 15.084], [5.587, 4.889, 15.912], [6.936, 2.228, 15.783], [3.802, 3.925, 16.708], [3.476, 8.79, 20.667], [3.291, 2.147, 12.304], [6.003, 10.026, 16.263], [1.671, 8.553, 11.984], [3.278, -0.225, 16.62], [1.881, 0.096, 15.405], [7.178, 2.247, 13.99]]}, "run_times": ["melt and quench of 2 cells with the learned potential PET-MAD, 64 runs (168 atoms): 2,310 to 6,753 s each on 4 vCPUs (AMD EPYC, Intel Xeon).", "r²SCAN relaxation, 128 runs (168 atoms): 128 to 709 s each on 16 vCPUs (AMD EPYC, Intel Xeon).", "HSE06 single point, 4 runs (168 atoms): 451 to 754 s each on 16 vCPUs (AMD EPYC)."]}